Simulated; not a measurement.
{"formula": "LaBi3", "space_group": "Pm-3m", "property": "optical response and colour of a metal", "method": {"name": "r²SCAN+rVV10", "program": "dft", "known_error": "In our tests on 21 metals, its reflectance near 633 nm missed the measured one by 4 percentage points in the median, but by 19 to 28 in copper, TiN and AuAl₂, and in an earlier test by 38 in VN."}, "notes": ["The spectrum is that of independent particles, without local fields or spin–orbit coupling. The free electrons' damping isn't calculated, but taken as 0.1 eV. The transitions between bands are smeared by 0.1 eV, and their lifetimes, which would smooth peaks and dips, are left out.", "A reflectance is a flat surface's at normal incidence, and the colour is that of its mirror reflection in daylight. They and ε are means over polarisations. The film is free-standing and has that mean ε, and the sunlight is AM1.5G. The sphere is far smaller than the wavelength, and a value for a range is a mean over photon energy.", "r²SCAN+rVV10 misplaces the f levels of La, so the transitions from or to them are unreliable.", "The lowest plasmon is taken as the first energy at which ε₁ rises through zero with an ε₂ under 2, or under 5 if that zero is sharp. The strongest peak of energy loss can lie far higher. Over 8 eV ε₁ often grazes zero, so the plasmon can be many eV wide, and another zero could have counted. Its energy hasn't been tested against measurement."], "values": {"unscreened_plasma_energy_of_free_electrons_eV": 6.63, "lowest_plasmon_eV": 13.44, "interband_onset_eV": null, "reflectance_percent": {"450 nm": 65, "550 nm": 68, "633 nm": 72, "650 nm": 72}, "permittivity_at_633_nm": {"ε1": -18, "ε2": 28}, "interband_ε2": {"0.5 eV": 28, "0.75 eV": 32, "1 eV": 44, "1.25 eV": 34, "1.5 eV": 38, "2 eV": 25, "3 eV": 14, "5 eV": 5.9}, "plasmonic_quality_−ε1/ε2_at_633_nm": 0.65, "colour_CIELAB": {"L*": 86, "a*": 3, "b*": 3, "C*": 4}, "sunlight_absorbed_by_an_opaque_piece_percent": 30, "daylight_through_a_10_nm_film_percent": 19, "absorption_of_a_small_sphere_in_water_um2_per_um3": {"400 to 700 nm": 12, "700 to 1350 nm": 3.5}, "mean_interband_ε2_from_800_to_2500_nm": 36}, "structure": {"cell": {"a": 4.976}, "sites": [["La", "1a", 0, 0, 0], ["Bi", "3c", 0, 0.5, 0.5]], "relaxed_in": "r²SCAN+rVV10", "starting_structure": "a calculated one from the Materials Project"}, "ground_state": {"method": "r²SCAN+rVV10", "program": "dft", "energy_above_hull_meV_per_atom": 28, "magnetic_order": "none"}, "notes_on_the_results": {"notes": ["With the transitions between bands, the lowest plasmon lies at 13.44 eV, where the mean ε₁ rises through zero and ε₂, with the free electrons' part, is 0.71.", "Up to 8 eV, the mean ε₂ of the transitions between bands has a local peak of 46 at 1.1 eV. It is already over 1 at 0.3 eV, the lowest energy that is looked at, so no onset is given. A clear window, in which it stays under 1 just above the plasmon, is looked for only where the plasmon lies under 5 eV.", "The absorption of a small sphere of it in water has no strong, clear peak between 0.5 and 5 eV, but rises to 90 μm² per μm³ by 5 eV. The sphere's plasmon needs ε₁ near −3.5 and a small ε₂.", "The remaining notes are on the crystal's structure and ground state.", "Spin–orbit coupling takes the ground state's density of states at the Fermi level from 0.54 to 0.65 per eV per atom."]}, "run_times": {"this_property": ["r²SCAN+rVV10 single point with independent-particle optics (4 atoms, 500 k-points, 75 bands, k·p interpolation between the k-points): 28 s on 4 vCPUs (AMD EPYC)."]}}